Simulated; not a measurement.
{"formula": "Cs2RbInO3", "space_group": "C2/m", "property": "relaxed structure and formation energy", "method": {"name": "r²SCAN+rVV10", "program": "dft"}, "notes": ["A learned potential took the relaxation's first steps, and DFT finished it. No distortion of lower symmetry was looked for, except any that an order of spins or orbitals brings, so the crystal may be unstable against one.", "The hull is built from a list of measured and predicted phases of these elements, in the same method. Most of those were relaxed by a learned potential and then loosely by DFT, which in a few left the potential's cell as it was.", "A label such as Cs1 counts that element's sites, in the structure's order.", "The formation energy is relative to bcc Cs, bcc Rb, fcc In and O₂ molecules.", "Our list of phases has no other structure of this formula, so none was compared.", "The gap in r²SCAN+rVV10 is typically 20 to 30% too narrow, by our tests."], "values": {"formation_energy_eV_per_atom": -1.589, "energy_above_hull_meV_per_atom": 2, "cohesive_energy_eV_per_atom": 3.53, "band_gap_eV": 2.58, "gap_is_direct": true, "least_direct_gap_eV": 2.58, "density_g_per_cm3": 5.18, "volume_Å3_per_atom": 23.53, "magnetic_order": "none", "dimensions_of_bonding": 3, "is_polar": false, "nearest_neighbours_Å": {"In–O": 2.04, "Rb–O": 2.72, "Cs–O": 2.86}, "neighbours": {"Cs1": "6 O (2 at 2.86, 2 at 3.13 and 2 at 3.49 Å)", "Cs2": "6 O (2 at 3.00, 2 at 3.17 and 2 at 3.59 Å) [2 more O at 4.07 Å]", "Rb": "5 O (1 at 2.72, 2 at 2.96 and 2 at 3.09 Å) [distorted RbO₅ square pyramid]", "In": "4 O (2 at 2.04 and 2 at 2.13 Å) [InO₄ tetrahedron, angles 88 to 116°]", "O1": "2 In at 2.13 Å (92° apart), 1 Rb at 2.72 Å and 4 Cs (2 at 3.49 and 2 at 3.59 Å)", "O2": "1 In at 2.04 Å, 4 Cs at 2.86 to 3.17 Å and 2 Rb at 2.96 and 3.09 Å"}, "shortest_distances_of_other_pairs_Å": {"In–In": 3.06, "Rb–Rb": 3.17, "Rb–In": 3.49, "Cs–In": 3.61, "Cs–Rb": 3.66, "Cs–Cs": 3.74}, "lowest_mixture_of_other_formulas": [{"formula": "Cs3InO3", "space_group": "P2_1/c", "share_of_atoms": 0.667, "formation_energy_eV_per_atom": -1.598, "structure_is_from": "the Materials Project"}, {"formula": "Rb3InO3", "space_group": "P2_1/c", "share_of_atoms": 0.333, "formation_energy_eV_per_atom": -1.574, "structure_is_from": "the Materials Project"}], "energy_above_that_mixture_meV_per_atom": 2}, "structure": {"cell": {"a": 7.573, "b": 12.217, "c": 7.274, "beta": 101.8}, "sites": [["Cs", "4g", 0, 0.195, 0], ["Cs", "4h", 0, 0.268, 0.5], ["Rb", "4i", 0.3687, 0, 0.1444], ["In", "4i", 0.1718, 0, 0.6534], ["O", "4i", 0.1111, 0, 0.3549], ["O", "8j", 0.1992, 0.3646, 0.2219]], "relaxed_in": "r²SCAN+rVV10", "before_relaxation": {"source": "a calculated one, made by putting other elements into a structure from the Materials Project or the Crystallography Open Database and relaxing it with the learned potential PET-OMat", "space_group": "C2/m", "cell": {"a": 7.728, "b": 12.628, "c": 7.413, "beta": 101.33}, "sites": [["Cs", "4g", 0, 0.2008, 0], ["Cs", "4h", 0, 0.2645, 0.5], ["Rb", "4i", 0.3687, 0, 0.1467], ["In", "4i", 0.1711, 0, 0.6525], ["O", "4i", 0.1105, 0, 0.3555], ["O", "8j", 0.2007, 0.3663, 0.2251]]}}, "notes_on_the_results": {"notes": ["Through its 4 O, In shares an edge with 1 In. That count leaves out Cs and Rb.", "No moments survive from a start with parallel spins.", "The band gap is direct, at Γ."], "on_the_method": {"known_error": "On compounds with a large volume per atom in our tests, it missed measured formation enthalpies by 0.06 eV per atom and volumes by 1.7% on average. Its competing phases and elements may have used any of our builds. Put on one zero, their energies agreed within 0.13 meV per atom in nine of ten, but about one magnetic run in fifty ended in another state."}}, "run_times": {"relaxation_and_ground_state": ["r²SCAN+rVV10 single point (14 atoms, 30 k-points, spin-polarised): 16 s on 4 vCPUs (AMD EPYC).", "r²SCAN+rVV10 single point (14 atoms, 120 k-points): 8 s on 16 vCPUs (AMD EPYC).", "r²SCAN+rVV10 relaxation (14 atoms, 30 k-points, 5 steps): 8 s on 16 vCPUs (AMD EPYC).", "r²SCAN+rVV10 single point with band energies (14 atoms, 30 k-points, bands at 78 k-points): 10 s on 16 vCPUs (AMD EPYC).", "r²SCAN+rVV10 single point with band energies (14 atoms, 30 k-points, bands at 5 k-points): 11 s on 4 vCPUs (AMD EPYC).", "Together these used 8.7 vCPU-minutes."]}}